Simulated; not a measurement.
{"formula": "Sr3Sn2N2", "space_group": "I4/mmm", "property": "optical response and colour of a metal", "method": {"name": "r²SCAN", "program": "dft", "known_error": "In our tests on 21 metals, its reflectance near 633 nm missed the measured one by 4 percentage points in the median, but by 19 to 28 in copper, TiN and AuAl₂, and in an earlier test by 38 in VN."}, "notes": ["The spectrum is that of independent particles, without local fields or spin–orbit coupling. The free electrons' damping isn't calculated, but taken as 0.1 eV. The transitions between bands are smeared by 0.1 eV, and their lifetimes, which would smooth peaks and dips, are left out.", "A reflectance is a flat surface's at normal incidence, and the colour is that of its mirror reflection in daylight. They and ε are means over polarisations. The film is free-standing and has that mean ε, and the sunlight is AM1.5G. The sphere is far smaller than the wavelength, and a value for a range is a mean over photon energy. The dip is the lowest clear local minimum from 390 to 750 nm, and its place is only rough.", "The lowest plasmon is taken as the first energy at which ε₁ rises through zero with an ε₂ under 2, or under 5 if that zero is sharp. The strongest peak of energy loss can lie far higher. Over 8 eV ε₁ often grazes zero, so the plasmon can be many eV wide, and another zero could have counted. Its energy hasn't been tested against measurement."], "values": {"unscreened_plasma_energy_of_free_electrons_eV": 3.76, "least_unscreened_plasma_energy_over_polarisations_eV": 1.37, "polarisation_of_plasmon_and_onset": "across c", "lowest_plasmon_eV": 11.81, "interband_onset_eV": null, "reflectance_percent": {"450 nm": 36, "550 nm": 30, "633 nm": 31, "650 nm": 34}, "permittivity_at_633_nm": {"ε1": 4.4, "ε2": 3.4}, "dip_in_reflectance": {"wavelength_nm": 590, "reflectance_percent": 28}, "interband_ε2": {"0.5 eV": 18, "0.75 eV": 14, "1 eV": 11, "1.25 eV": 5.4, "1.5 eV": 3.4, "2 eV": 3.5, "3 eV": 8.5, "5 eV": 4.2}, "colour_CIELAB": {"L*": 63, "a*": 0, "b*": -8, "C*": 8}, "sunlight_absorbed_by_an_opaque_piece_percent": 53, "daylight_through_a_10_nm_film_percent": 54, "width_of_hyperbolic_range_eV": 1.04, "absorption_of_a_small_sphere_in_water_um2_per_um3": {"400 to 700 nm": 25, "700 to 1350 nm": 13}, "mean_interband_ε2_from_800_to_2500_nm": 10}, "structure": {"cell": {"a": 3.867, "c": 22.239}, "sites": [["Sr", "2a", 0, 0, 0], ["Sr", "4e", 0, 0, 0.1953], ["Sn", "4e", 0, 0, 0.4017], ["N", "4e", 0, 0, 0.3095]], "relaxed_in": "r²SCAN", "starting_structure": "a calculated one, made by putting other elements into a structure from the Materials Project or the Crystallography Open Database and relaxing it with the learned potential PET-OMat"}, "ground_state": {"method": "r²SCAN", "program": "dft", "energy_above_hull_meV_per_atom": 28, "magnetic_order": "none"}, "notes_on_the_results": {"notes": ["The free electrons' plasma energy is 3.76 eV (4.5 across c and 1.4 along c). The plasmon is given for light polarised across c, where the crystal conducts best. That polarisation's ε₁ first rises through zero at 2.00 eV, but with an ε₂ of 3.8 that is too damped to count as a plasmon. With such a loss a zero counts only if its width is under a fifth of its energy, and this one's width is 0.70 eV. The lowest zero that is sharp, or has little loss, is the plasmon at 11.81 eV. By axis, the lowest plasmons are: none under 8 eV (a zero at 2.00 eV is too damped) across c and 6.29 eV (a zero at 0.54 eV is too damped) along c.", "Up to 8 eV, the mean ε₂ of the transitions between bands has local peaks of 9.0 at 2.5 eV, 6.6 at 5.3 eV and 4.3 at 6.5 eV. For light polarised across c, the ε₂ of the transitions between bands is already over 1 at 0.3 eV, the lowest energy that is looked at, so no onset is given. A clear window, in which it stays under 1 just above the plasmon, is looked for only where the plasmon lies under 5 eV.", "At 633 nm, by axis, ε is −0.47 + 3.8i across c and 14 + 2.7i along c. Depending on the polarisation, it reflects 30% across c and 34% along c, a contrast of 4 points.", "Between 0.5 and 5 eV, a small sphere of it in water absorbs with its most prominent peak at 3.72 eV, where its cross-section for each volume is 58 μm² per μm³ and ε is −0.61 + 3.3i. The sphere's plasmon needs ε₁ near −3.5 and a small ε₂.", "From 0.65 eV to 1.69 eV the crystal is hyperbolic: ε₁ is negative for one polarisation and positive for another, and in both larger in size than ε₂. The loss matters least at 1.32 eV, where ε is −11 + 5.9i across c and 7.0 + 3.6i along c. Its lower end is set by the positive ε₁, and just beyond it ε is 3.9 + 4.0i along c. Its upper end is set by the negative ε₁, and just beyond it ε is −3.7 + 3.8i across c."]}, "run_times": {"this_property": ["r²SCAN single point with independent-particle optics (7 atoms, 400 k-points, 100-point k-mesh for the optics, 98 bands, k·p interpolation between the k-points): 46 s on 4 vCPUs (AMD EPYC)."]}}